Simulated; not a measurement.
{"formula": "Ca3PtGa3", "space_group": "C2/m", "property": "optical response and colour of a metal", "method": {"name": "r²SCAN", "program": "dft", "known_error": "In our tests on 21 metals, its reflectance near 633 nm missed the measured one by 4 percentage points in the median, but by 19 to 28 in copper, TiN and AuAl₂, and in an earlier test by 38 in VN."}, "notes": ["The spectrum is that of independent particles, without local fields or spin–orbit coupling. The free electrons' damping isn't calculated, but taken as 0.1 eV. The transitions between bands are smeared by 0.1 eV, and their lifetimes, which would smooth peaks and dips, are left out.", "A reflectance is a flat surface's at normal incidence, and the colour is that of its mirror reflection in daylight. They and ε are means over polarisations. The film is free-standing and has that mean ε, and the sunlight is AM1.5G. The sphere is far smaller than the wavelength, and a value for a range is a mean over photon energy.", "The lowest plasmon is taken as the first energy at which ε₁ rises through zero with an ε₂ under 2, or under 5 if that zero is sharp. The strongest peak of energy loss can lie far higher. Over 8 eV ε₁ often grazes zero, so the plasmon can be many eV wide, and another zero could have counted. Its energy hasn't been tested against measurement."], "values": {"unscreened_plasma_energy_of_free_electrons_eV": 3.28, "least_unscreened_plasma_energy_over_polarisations_eV": 2.0, "polarisation_of_plasmon_and_onset": "in the direction in which the crystal conducts best", "lowest_plasmon_eV": 12.46, "interband_onset_eV": null, "reflectance_percent": {"450 nm": 44, "550 nm": 54, "633 nm": 61, "650 nm": 61}, "permittivity_at_633_nm": {"ε1": -6.8, "ε2": 15}, "interband_ε2": {"0.5 eV": 60, "0.75 eV": 31, "1 eV": 24, "1.25 eV": 19, "1.5 eV": 18, "2 eV": 13, "3 eV": 7.9, "5 eV": 6.1}, "plasmonic_quality_−ε1/ε2_at_633_nm": 0.46, "colour_CIELAB": {"L*": 79, "a*": 0, "b*": 10, "C*": 10}, "sunlight_absorbed_by_an_opaque_piece_percent": 41, "daylight_through_a_10_nm_film_percent": 36, "width_of_hyperbolic_range_eV": 0.0, "absorption_of_a_small_sphere_in_water_um2_per_um3": {"400 to 700 nm": 28, "700 to 1350 nm": 6.3}, "mean_interband_ε2_from_800_to_2500_nm": 27}, "structure": {"cell": {"a": 10.92, "b": 4.355, "c": 14.763, "beta": 109.1}, "sites": [["Ca", "4i", 0.0203, 0, 0.384], ["Ca", "4i", 0.1096, 0, 0.9239], ["Ca", "4i", 0.2451, 0, 0.2333], ["Pt", "4i", 0.2635, 0, 0.6127], ["Ga", "4i", 0.3366, 0, 0.4602], ["Ga", "4i", 0.4001, 0, 0.9231], ["Ga", "4i", 0.4582, 0, 0.7665]], "relaxed_in": "r²SCAN", "starting_structure": "a calculated one from the Alexandria database"}, "ground_state": {"method": "r²SCAN", "program": "dft", "energy_above_hull_meV_per_atom": 34, "magnetic_order": "none"}, "notes_on_the_results": {"notes": ["The free electrons' plasma energy is 3.28 eV (4.6 along b, 2.7 nearly perpendicular to the ab plane and 2.0 at 4° from a). The plasmon is given for light polarised in the direction in which the crystal conducts best. That polarisation's ε₁ first rises through zero at 3.91 eV, but with an ε₂ of 4.5 that is too damped to count as a plasmon. With such a loss a zero counts only if its width is under a fifth of its energy, and this one's width is 2.13 eV. The lowest zero that is sharp, or has little loss, is the plasmon at 12.46 eV.", "Up to 8 eV, the mean ε₂ of the transitions between bands has a local peak of 6.2 at 4.9 eV. For light polarised in the direction in which the crystal conducts best, the ε₂ of the transitions between bands is already over 1 at 0.3 eV, the lowest energy that is looked at, so no onset is given. A clear window, in which it stays under 1 just above the plasmon, is looked for only where the plasmon lies under 5 eV.", "At 633 nm, depending on the polarisation, the reflectance runs from 55 to 64%, a contrast of 9 points.", "The absorption of a small sphere of it in water has no strong, clear peak between 0.5 and 5 eV, but rises to 70 μm² per μm³ by 5 eV. The sphere's plasmon needs ε₁ near −3.5 and a small ε₂.", "From 0.36 eV to 1.78 eV, ε₁ is negative for one polarisation and positive for another, and that is the widest of several such stretches. But to count as hyperbolic it has to be larger in size than ε₂ in both, and no such range is 0.05 eV wide. Within that stretch it comes nearest at 1.48 eV, where ε is −11 + 12i along b and 6.5 + 18i at 27° from a."]}, "run_times": {"this_property": ["r²SCAN single point with independent-particle optics (14 atoms, 200 k-points, 100-point k-mesh for the optics, 223 bands, k·p interpolation between the k-points): 74 s on 16 vCPUs (AMD EPYC)."]}}